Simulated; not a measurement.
{"material": "amorphous Al₄₉Si₂₉Mg₁₇Ti₅ oxide", "family": "silicate, aluminate and oxynitride glasses", "design": {"Al": 49, "Mg": 17, "Sr": 0, "La": 0, "Y": 0, "Sc": 0, "Ta": 0, "Ti": 5, "nitrogen": 0}, "nominal_atomic_percent": {"Al": 18.96, "Si": 11.22, "Mg": 6.58, "Ti": 1.93, "O": 61.31}, "method": "A learned potential (a NEP fitted to r²SCAN) cooled 16 melts of about 401 atoms from 3538 K at 7 K/ps in LAMMPS. Anions were kept from pairing in the melts, and any percentage of N in the name is of the anions. The densities and neighbours are the potential's, at 300 K, over the 16 that stayed amorphous. The mean coordination counts the anions around a cation, which lie within 2.4 Å of Al, 2.7 Å of Mg, 2.1 Å of Si and 2.55 Å of Ti. The neighbours are counted in the same way. The rest are means over small cells, which the potential quenched faster. r²SCAN in the DFT code relaxed the atoms without spin, in a cell whose volume the potential had set, and HSE06 was run on the result. A gap lies between a cell's highest filled and lowest empty levels at Γ, so tail and defect states count. The formation energy is from the elements' crystals and O₂ and N₂ molecules, with no correction. The quench is many orders of magnitude faster than any real melt's, and the glass has no hydrogen or pores, so a deposited film may be denser or lighter. This composition may crystallise or unmix when it is really melted.", "check_against_measurements": {"summary": "This method's density was compared with 56 measurements on bulk silicate, aluminate and oxynitride glasses, of which 23 were new after the potential's last refit. It was 4% low on average and 11% low at worst, in the only glass with Ta, and a change between two glasses was off by 3.7% (root mean square). Only one glass had Ti, and every one with nitrogen also had Mg, Sr, Sc, Y or La. The number density is the same quantity over the known mean mass, so it has the same errors. No deposited film was compared, and nor was any gap, formation energy or coordination number.", "properties": {"density": {"bar": "met", "least_change_taken_as_resolved": "8%"}, "number density": {"bar": "met", "least_change_taken_as_resolved": "8%"}}}, "density_g_per_cm3": {"mean": 2.683, "standard_error": 0.009}, "atoms_per_nm3": {"mean": 78.452, "standard_error": 0.25}, "mean_coordination": {"mean": 4.324, "standard_error": 0.011}, "formation_energy_ev_per_atom": {"mean": -3.029, "standard_error": 0.004}, "r2scan_gap_ev": {"mean": 3.434, "standard_error": 0.103}, "hse06_gap_ev": {"mean": 4.798, "standard_error": 0.107}, "each_glass_density_g_per_cm3": [2.73, 2.705, 2.666, 2.705, 2.701, 2.689, 2.71, 2.672, 2.673, 2.7, 2.703, 2.712, 2.616, 2.625, 2.629, 2.699], "neighbours": {"Al": {"O": {"number": 4.252, "distance_angstrom": 1.801}}, "Mg": {"O": {"number": 4.9, "distance_angstrom": 2.106}}, "Si": {"O": {"number": 4.007, "distance_angstrom": 1.633}}, "Ti": {"O": {"number": 4.911, "distance_angstrom": 1.935}}}, "small_cells": {"asked": 6, "relaxed": 6, "with_hse06": 6, "whose_relaxation_ended_early": 0, "with_crystalline_order": 0}, "run_times": ["a learned potential's quench at 7 K/ps in LAMMPS, 4 melts to a run, 4 runs (400 to 401 atoms): 4,846 to 5,487 s each on 4 vCPUs (AMD EPYC).", "a learned potential's quench of 6 small cells in LAMMPS (83 atoms): 226 s on 4 vCPUs (AMD EPYC).", "r²SCAN relaxation, 6 runs (78 to 83 atoms): 17 to 71 s each on 16 vCPUs (AMD EPYC, Intel Xeon).", "r²SCAN single point, 6 runs (78 to 83 atoms): 6 to 22 s each on 16 vCPUs (AMD EPYC, Intel Xeon).", "HSE06 single point, 6 runs (78 to 83 atoms): 13 to 28 s each on 16 vCPUs (AMD EPYC, Intel Xeon)."]}